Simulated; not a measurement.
{"formula": "KBiHgBr6", "space_group": "P312", "property": "refractive index and optical absorption", "method": {"name": "r²SCAN with spin–orbit coupling, by independent particles, with the shift that would give HSE06's gap without the coupling, and without excitons, local fields or phonons", "program": "dft", "known_error": "In our tests it missed 15 measured gaps of compounds of Tl, Pb or Bi by 0.4 eV on average, mostly too low, and eight refractive indices were 4% too high."}, "notes": ["Each transition is smeared by 0.1 eV, which limits how well an onset is placed.", "The remaining notes are on the crystal's structure and ground state.", "With spin–orbit coupling a gap in r²SCAN+rVV10 is usually too narrow, so it needn't be nearer the real one than the gap without."], "caution": "The crystal's structure or ground state is in some doubt; see the notes after the results.", "values": {"refractive_index_at_long_wavelengths": 2.06, "electronic_permittivity": 4.23, "refractive_index_at_589_nm": 2.17, "refractive_index_at_589_nm_by_polarisation": {"across c": 2.19, "along c": 2.14}, "birefringence_at_long_wavelengths": 0.033, "birefringence_at_589_nm": 0.044, "abbe_number": 11, "onset_of_direct_absorption_at_1_per_μm_eV": 3.34, "onset_above_band_gap_eV": 0.15, "onset_of_direct_absorption_at_10_per_μm_eV": 3.51, "direct_absorption_at_589_nm_per_μm": 0, "efficiency_of_an_ideal_solar_cell_0.5_μm_thick_by_direct_absorption_percent": 1.9}, "structure": {"cell": {"a": 7.299, "c": 6.891}, "sites": [["K", "1a", 0, 0, 0], ["Bi", "1d", "1/3", "2/3", 0.5], ["Hg", "1f", "2/3", "1/3", 0.5], ["Br", "6l", 0.3712, 0.0056, 0.7395]], "relaxed_in": "r²SCAN+rVV10", "starting_structure": "a calculated one from the Alexandria database"}, "ground_state": {"method": "r²SCAN+rVV10", "program": "dft", "energy_above_hull_meV_per_atom": 36, "magnetic_order": "none"}, "notes_on_the_results": {"notes": ["Every transition is moved up by 0.71 eV, which without the coupling would make the least direct gap 3.62 eV, as in HSE06. The coupling narrows r²SCAN's least direct gap by 0.28 eV, to 2.63 eV, which the shift makes 3.34 eV. It narrows r²SCAN's band gap by 0.14 eV, and the same change turns the 3.33 eV in HSE06 into 3.20 eV.", "Up to 10 eV, the mean ε₂, smoothed by 0.1 eV, has 5 peaks, of which the lowest in energy and the most prominent are 4.0 at 3.9 eV, 4.6 at 4.8 eV, 6.8 at 5.6 eV and 4.3 at 6.5 eV.", "Sunlight (AM1.5G) offers 1.1 mA/cm² above the band gap of 3.20 eV, of which a film 500 nm thick on a mirror, with no reflection at its front, absorbs 0.7 by direct transitions. With only the radiative loss of a perfect absorber with that gap, a film's efficiency would be 1.9%.", "Without the coupling, by the same functional and shift, absorption would reach 1 per μm at 3.78 eV, which is 0.45 eV above its band gap of 3.33 eV; the index at 589 nm would be 2.10; the Abbe number would be 15.9; a film's efficiency would be 0.4%.", "HSE06's own gap with the coupling is 3.06 eV, where this spectrum takes 3.20.", "The remaining notes are on the crystal's structure and ground state.", "Spin–orbit coupling narrows the gap in r²SCAN+rVV10 little, if at all. In our tests on such compounds of Pb, Bi or Po, that gap was typically 20 to 30% narrower than HSE06's, which may itself be too wide."]}, "run_times": {"this_property": ["r²SCAN single point, 2 runs (9 atoms): 21 s (4×4×4 k-mesh) and 28 s (150 k-points) on 4 vCPUs (Intel Xeon).", "r²SCAN single point with band energies, 3 runs (9 atoms, 4×4×4 k-mesh): from 21 s (bands at 7 k-points) to 38 s (bands at 33 k-points) on 4 vCPUs (Intel Xeon), summing to 88 s.", "HSE06 single point with band energies (9 atoms, 4×4×4 k-mesh, bands at 3 k-points): 56 s on 16 vCPUs (Intel Xeon).", "r²SCAN+SOC single point with band energies (9 atoms, 4×4×4 k-mesh, with a search for the band edges over many further k-points): 24 s on 16 vCPUs (Intel Xeon).", "r²SCAN+SOC single point with independent-particle optics (9 atoms, 4×4×4 k-mesh, 16×16×16 k-mesh for the optics, 196 bands): 5.8 min on 16 vCPUs (AMD EPYC).", "r²SCAN single point with independent-particle optics (9 atoms, 4×4×4 k-mesh, 16×16×16 k-mesh for the optics, 98 bands): 2.4 min on 16 vCPUs (Intel Xeon).", "r²SCAN single point with independent-particle optics (9 atoms, 4×4×4 k-mesh, 98 bands, k·p interpolation between the k-points): 72 s on 4 vCPUs (Intel Xeon).", "Together these used 2.8 vCPU-hours."]}}